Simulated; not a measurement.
{"formula": "DyAgPb", "space_group": "P6_3mc", "property": "surface energy and work function", "of": {"face": "(1 0 -1 2)", "terminations": ["half a plane of Ag, with Pb at 0.56 Å beneath it as cut", "half a plane of Ag, with Pb at 1.29 Å beneath it as cut"]}, "method": {"name": "r²SCAN on a slab", "program": "our DFT code", "known_error": "In our r²SCAN tests, work functions were 0.2 eV too low on average and up to 0.7 (37 faces of 16 crystals), and five elements' mean surface energies within 21% of measurement; compounds' are untested."}, "notes": ["The surface stress is rough: in our test on one face of a metal, it went from 0.8 to 1.9 N/m with the mesh and the thickness.", "The cut leaves half of one plane on each side, and a face that ends in a whole plane can have very different values.", "The cut breaks 13.2 Dy–Ag (3.07 to 3.65 Å), 11.3 Dy–Pb (3.21 to 3.46 Å), 7.5 Ag–Pb (2.85 to 3.00 Å) and 3.8 Dy–Dy (3.75 Å) bonds per nm², for the two new faces together.", "The slab's two sides differ, so its energy and stress are their means, and any pair of numbers is in the order of the terminations.", "The slab is bare and stoichiometric. A learned potential (PET-OMat) chose its cut and starting positions, from which r²SCAN relaxed it, with its middle held. A reconstruction may have been missed, and no other thickness was tried.", "The values leave out spin–orbit coupling.", "The remaining notes are on the crystal's structure and ground state.", "Dy is calculated as trivalent, with its 4f electrons held in the core, so their moment and levels are left out. Its PAW file is pslibrary's, regenerated with an added f projector that was set by agreement with VASP.", "The ground state's values with spin–orbit coupling are our DFT code's without it, plus the changes that VASP finds in r²SCAN, since our DFT code can't add it with our PAW files that hold 4f electrons in the core."], "caution": "The crystal's structure or ground state is in some doubt; see the notes after the results.", "structure": {"cell": {"a": 4.764, "c": 7.505}, "sites": [["Dy", "2a", 0, 0, 0], ["Ag", "2b", "1/3", "2/3", 0.1803], ["Pb", "2b", "1/3", "2/3", 0.7806]], "relaxed_in": "r²SCAN", "starting_structure": "a calculated one from the Materials Project", "slab": {"atoms": 60, "thickness_A": 13.9, "surface_cell": {"a": 9.53, "b": 11.15, "gamma": 90.0}}}, "values": {"mean_surface_energy_J_per_m2": 1.04, "work_function_eV": [3.63, 4.04], "mean_tensile_surface_stress_averaged_over_directions_N_per_m": 0.8, "outer_atoms_move_out_from_slab_middle_A": [{"Ag": -0.66}, {"Ag": -0.46}]}, "ground_state": {"method": "r²SCAN", "program": "our DFT code", "energy_above_hull_meV_per_atom": 0, "magnetic_order_without_4f_moments": "none"}, "notes_on_the_results": {"notes": ["Another cut of this face gives 1.02 J/m², as the mean of its two sides.", "The remaining notes are on the crystal's structure and ground state.", "Learned potentials relaxed some other structures of this formula and put them higher, and DFT didn't calculate them, so one may still be lower."]}, "run_times": {"this_property": ["The learned potential PET-OMat, first guess at the structure, which DFT may not use (6 atoms): 7 s on 4 vCPUs (AMD EPYC).", "The learned potential PET-OMat, screening and relaxations of candidate slabs, 3 runs (at most 112 atoms): from 22 s (1 face) to 2.3 min (12 faces) on 16 vCPUs (AMD EPYC), summing to 3.1 min.", "Our DFT code, r²SCAN relaxation in a fixed cell, 6 runs (cell with vacuum): from 24 s (12 atoms, 64 k-points, 6 steps) to 8.1 min (60 atoms, 16 k-points, 6 steps) on 16 vCPUs, summing to 12 min.", "Our DFT code, r²SCAN single point, 7 runs: from 62 s (12 atoms, 756 k-points) to 6.9 min (60 atoms, 30 k-points, cell with vacuum) on 16 vCPUs (Intel Xeon), summing to 19 min.", "Our DFT code, r²SCAN single point, 4 runs: from 41 s (6 atoms, 1,296 k-points) to 3.1 min (6 atoms, 1,536 k-points) on 4 vCPUs (Intel Xeon), summing to 9.3 min.", "Together these used 9.8 vCPU-hours.", "These runs were for 6 cuts of its faces together."]}}